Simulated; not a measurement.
{"formula": "Rb2Cd2TeO6", "space_group": "C2/m", "property": "orbital make-up of the electronic states", "method": {"name": "r²SCAN, with Löwdin's projections of the states", "program": "our DFT code", "known_error": "In our tests on 61 crystals, our DFT code and VASP agreed within 0.05 eV on a centre and 1 point on a share nine times in ten, but another choice of orbitals often changes a share by 10 to 60% of itself, and typically moves a centre by 0.1 eV, or by 0.3 for an early metal's d and 0.7 for a metal's p."}, "notes": ["Our DFT code projects the states on free atoms' orbitals, made orthogonal by Löwdin's method, and our own script averages over energy, so counts and shares are approximate.", "A shell's centre is the mean energy of the middle 80% of its filled states, over all its element's atoms, and its marks are the means around their 10% and 90% points. Its count includes its share of the bonds, so a formally empty shell has one too.", "What a shell has below the lowest energy that is counted, as in the 2s bands of N, O and F, is left out, so its count can be short.", "In our tests against measurement (in arXiv:1505.05245 and arXiv:2007.11150), r²SCAN put the d states of Zn and Cd 1.6 to 3.2 eV too high.", "Energies are from the valence-band top, and states are counted down to −12 eV, or −17 for Rb 4p, Cd 4d and Te 5s. A shell may have gaps between its marks, so its centre is a mean and needn't be a level. Weight in a distant band can pull a mark far out, and the centre too.", "The shares of the highest filled and the lowest empty state are means over any states that are degenerate with them. Those within 0.3 eV can differ, since a flatter band nearby can outweigh that state.", "These states are calculated without spin–orbit coupling, which would split Rb 4p and Te 5p.", "The remaining notes are on the crystal's structure and ground state.", "The gap of an oxide of Zn, Cd, In or tetravalent Sn in r²SCAN is often half the real one."], "caution": "Some of these results are doubtful; see the notes after them.", "structure": {"cell": {"a": 5.799, "b": 9.786, "c": 6.847, "beta": 108.79}, "sites": [["Rb", "4g", 0, 0.1765, 0], ["Cd", "4h", 0, 0.3356, 0.5], ["Te", "2c", 0, 0, 0.5], ["O", "4i", 0.2179, 0, 0.3331], ["O", "8j", 0.2026, 0.1435, 0.6705]], "relaxed_in": "r²SCAN", "starting_structure": "a calculated one from the Alexandria database"}, "values": {"filled_shells": {"Rb 4p": {"electrons_per_atom": 6.0, "centre_eV": -9.89, "lower_mark_eV": -10.6, "upper_mark_eV": -9.2}, "Cd 4d": {"electrons_per_atom": 9.9, "centre_eV": -6.49, "lower_mark_eV": -6.9, "upper_mark_eV": -5.1}, "Te 5s": {"electrons_per_atom": 0.7, "centre_eV": -9.02, "lower_mark_eV": -9.9, "upper_mark_eV": -8.5}, "Te 5p": {"electrons_per_atom": 1.3, "centre_eV": -4.69, "lower_mark_eV": -6.7, "upper_mark_eV": -4.0}, "O 2p": {"electrons_per_atom": 5.2, "centre_eV": -2.11, "lower_mark_eV": -5.4, "upper_mark_eV": -0.3}}, "shares_within_0.3_eV_of_the_valence_band_top_percent": {"O 2p": 91, "Cd 4d": 7, "the rest": 2}, "shares_within_0.3_eV_of_the_conduction_band_bottom_percent": {"O 2p": 19, "Te 5s": 7, "the rest": 73}, "shares_of_the_highest_filled_state_percent": {"O 2p": 93, "Cd 4d": 6, "the rest": 1}, "shares_of_the_lowest_empty_state_percent": {"O 2p": 16, "Te 5s": 6, "the rest": 78}}, "ground_state": {"method": "r²SCAN", "program": "our DFT code", "energy_above_hull_meV_per_atom": 0, "magnetic_order": "none"}, "notes_on_the_results": {"notes": ["The highest energy at which Rb 4p holds most of the states is −9.23 eV, with no empty range between that and the next filled states.", "The rest of the states lies in shells that aren't named, such as most elements' outer s, or in no orbital, as between the atoms. At the conduction-band bottom it is so large that the named shells are a poor description. Most metals' empty p shells aren't projected on, so their neighbours' counts and shares take in part of that weight."]}, "run_times": {"this_property": ["Our DFT code, r²SCAN single point with density of states (11 atoms, 144 k-points, 1,296-point k-mesh for the density of states): 42 s on 16 vCPUs (Intel Xeon)."]}}